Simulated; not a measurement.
{"formula": "Cs3Sc3NpSe8", "space_group": "R-3m", "property": "band gap", "method": {"name": "HSE06, without phonons or spin–orbit coupling", "program": "dft", "known_error": "We have no test on such magnets, and in our tests on four magnetic dioxides of actinides HSE06 missed the measured gap by 0.3 eV on average."}, "notes": ["Whether the gap is direct is judged in the zone of the magnetic cell, which is twice as large as the crystal's primitive cell and folds its bands.", "Spin–orbit coupling, which is left out, splits a partly filled f shell, and may change this gap markedly.", "The remaining notes are on the crystal's structure and ground state.", "A partly filled 5f shell has several states in r²SCAN, and a calculation can end in one that is up to 0.1 eV per atom above the lowest, with another gap and another ranking of the magnetic orders.", "The ground state's moments on neptunium are the spins alone, without the orbital moments that spin–orbit coupling brings. The real moments on neptunium, and their order, may be quite different, or they may vanish.", "r²SCAN puts the filled 5f levels of neptunium too high and the empty ones too low, so the real gap may be much wider than r²SCAN's.", "r²SCAN+rVV10 can choose the wrong magnetic order, or give one to a crystal that really has none."], "caution": "The crystal's structure or ground state is in some doubt; see the notes after the results.", "values": {"band_gap_eV": 2.18, "gap_type": "indirect", "least_direct_gap_eV": 2.33, "band_gap_with_spin_orbit_eV": null}, "structure": {"cell": {"a": 7.997, "c": 25.132}, "sites": [["Cs", "9d", 0.5, 0, 0.5], ["Sc", "9e", 0.5, 0, 0], ["Np", "3a", 0, 0, 0], ["Se", "6c", 0, 0, 0.2747], ["Se", "18h", 0.1613, 0.8387, 0.6063]], "relaxed_in": "r²SCAN+rVV10", "starting_structure": "a calculated one from the Alexandria database"}, "ground_state": {"method": "r²SCAN+rVV10", "program": "dft", "energy_above_hull_meV_per_atom": 2, "band_gap_eV": 1.4, "band_gap_with_spin_orbit_eV": 1.19, "magnetic_order": "antiferromagnetic", "kind_of_order_is_decided_in_this_method": false}, "notes_on_the_results": {"notes": ["HSE06 with spin–orbit coupling isn't set up here for magnets. The change that the coupling makes in r²SCAN+rVV10 would leave a gap of 1.97 eV, but what it does to this partly filled shell there needn't hold in HSE06.", "The remaining notes are on the crystal's structure and ground state.", "The magnetic order is undecided, since the states that were compared may fill their orbitals differently.", "The ground state's band edges weren't searched for again with spin–orbit coupling, so its gap with that may be too wide."]}, "run_times": {"this_property": ["HSE06 single point with band energies, 2 runs (30 atoms, 9 k-points, bands at 5 k-points, spin-polarised): 20 to 24 min each on 32 vCPUs (Intel Xeon).", "PBEsol+U single point, 2 runs (30 atoms, 4 k-points, spin-polarised): 68 s to 15 min each on 4 vCPUs (Intel Xeon).", "PBEsol+U search for the lowest filling of the orbitals (30 atoms, 4 k-points, spin-polarised, light settings): 1.9 min on 16 vCPUs (Intel Xeon).", "Together these used 25 vCPU-hours."]}}